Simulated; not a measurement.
{"formula": "Hf4SnSb7", "space_group": "Pm", "property": "plasma frequency and Fermi velocity", "method": {"name": "r²SCAN", "program": "The DFT code and BoltzTraP2 26.3.1", "known_error": "In our tests on 28 metals, its plasma frequencies missed the measured ones by 13% in the median and were mostly too high, most of all in the magnets Fe and FeSn, at 1.7 and 2.6 times the measured."}, "notes": ["BoltzTraP2 interpolated the bands from 1472 irreducible k-points. The sums over the Fermi surface are at 300 K, without spin–orbit coupling. The plasma frequency is Drude's, unscreened. All electrons are taken to have one mean free path λ, which isn't calculated. Correlations that make electrons heavier are left out.", "The remaining notes are on the crystal's structure and ground state.", "r²SCAN puts grey tin, the reference for Sn, about 0.1 eV per atom too far below white tin, the metal (against the real difference in Mehl et al., arXiv:2010.07168). So a metal's formation energy can be about 0.1 eV too high for each Sn atom, as our fit to measured intermetallics also finds, with a wide scatter. That changes its energy above the hull only where elemental Sn is a competing phase."], "values": {"plasma_frequency_eV": 2.4, "rms_fermi_velocity_1e5_m_per_s": 4.39, "resistivity_times_mean_free_path_1e-16_ohm_m2": 40.0, "lowest_plasma_frequency_eV": 0.98, "highest_plasma_frequency_eV": 3.17, "resistivity_times_mean_free_path_along_best_axis_1e-16_ohm_m2": 24.3, "resistivity_times_mean_free_path_along_worst_axis_1e-16_ohm_m2": 184}, "structure": {"cell": {"a": 7.392, "b": 3.999, "c": 9.647, "beta": 89.98}, "sites": [["Hf", "1a", 0, 0, 0], ["Hf", "1a", 0.5006, 0, 0.8186], ["Hf", "1b", 0.0243, 0.5, 0.4951], ["Hf", "1b", 0.5224, 0.5, 0.3225], ["Sn", "1a", 0.8968, 0, 0.7064], ["Sb", "1a", 0.3303, 0, 0.5104], ["Sb", "1a", 0.3949, 0, 0.1134], ["Sb", "1a", 0.8297, 0, 0.3076], ["Sb", "1b", 0.1315, 0.5, 0.2049], ["Sb", "1b", 0.1876, 0.5, 0.8076], ["Sb", "1b", 0.6391, 0.5, 0.6153], ["Sb", "1b", 0.6931, 0.5, 0.0085]], "relaxed_in": "r²SCAN", "starting_structure": "a guess, made by putting other elements into another crystal's structure, and relaxing or resizing it with learned potentials"}, "ground_state": {"method": "r²SCAN", "program": "dft", "energy_above_hull_meV_per_atom": 12, "magnetic_order": "none"}, "notes_on_the_results": {"notes": ["The plasma frequency is 3.17 eV along b, 2.51 along a and 0.98 along c, with a root mean square of 2.40. On their own k-mesh, these sums have 0.27 states per eV and atom at the Fermi level.", "The resistivity times λ is 24.3 × 10⁻¹⁶ Ω m² along b, 35.4 along a and 184 along c, with a harmonic mean of 40.0."]}, "run_times": {"this_property": ["r²SCAN single point with band energies, 7 runs (12 atoms, 168 k-points): from 22 s (bands at 74 k-points) to 2.3 min (bands at 1,472 k-points) on 16 vCPUs (AMD EPYC), summing to 7.9 min.", "BoltzTraP2, band interpolation and Boltzmann transport, 4 runs (12 atoms): from 2 s (6 bands, 74 irreducible k-points) to 9 s (7 bands, 1,472 irreducible k-points) on 4 vCPUs (Intel Xeon), summing to 16 s.", "Together these used 2.1 vCPU-hours."]}}